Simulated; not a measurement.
{"material": "amorphous SiO₂/largely crystalline HfO₂ with an oxide layer of 75% Sr and 25% Li", "family": "dipole layers between amorphous silica and largely crystalline hafnia", "design": {"dopant": "Sr", "codopant": "Li", "share": 25}, "added_cations_1e14_per_cm2": {"Li": 1.81, "Sr": 5.44}, "method": "Learned potentials made this structure. NEP89 quenched the two films, and PET-MAD relaxed them, and then, with every mass set to 25 u, melted the middle of the stack at 5000 K, held it at 3200 K for 4.5 ps, cooled it to 1400 K in 9 ps and then to 100 K, and relaxed it. r²SCAN at 500 eV (PAW, Γ point, dipole correction) then relaxed it for up to 12 steps, towards 0.12 eV/Å. Atoms tagged 0 stayed where the potentials put them, and those tagged 2 moved as one body. The undoped stacks' and crystalline oxides' values were calculated beforehand in the DFT code, with the same PAW files. A threshold shift is the vacuum step of a blank, which is the same stack with a layer of HfO₂, less this stack's.", "check_against_measurements": "This method missed its check: for six elements, differences between mean shifts were 0.32 V off, where 0.25 was allowed and predicting no change gives 0.44. That supports a large change's direction, and not its size. The other quantities are unchecked. No measured shift was compared for Li. Measured with Sr alone, in other stacks: the most negative of five caps of unknown dose (Kirsch et al., Applied Physics Letters, 2008), whose shifts were 0.25 to 0.6 V in size (Sivasubramani et al., VLSI Symposium 2007).", "limits": "There is no silicon channel, gate metal or fixed charge, and the layer was put at the interface by hand. The potentials have no explicit long-range electrostatics. PET-MAD's energies favour large dipoles more than r²SCAN's do, so it probably exaggerates differences between layers. The slab's free faces can set its gap. The melt's height is fixed by an assumed volume for each oxide, which the added thickness mostly repeats.", "note": "This is one small glass. Its step scatters from glass to glass by 0.6 to 1.2 V, depending on the layer, so only the mean of many is a prediction. A state's shares are as the DFT code divides it among the atoms, and another division would give other shares.", "zero_of_the_shifts": "The blank only adds HfO₂ to HfO₂, which should shift nothing, yet its vacuum step lies 0.26 ± 0.05 V from that of the stack with no layer, for an unknown cause. So the zero of these shifts is unsure by about that much, and those from the blank were mostly more negative than the measured ones.", "threshold_shift_of_all_cells_V": {"mean": -1.219, "standard_error": 0.075, "cells": 128, "mean_from_the_stack_with_no_layer": -0.954}, "r2SCAN": {"vacuum_step_hafnia_less_silica_eV": -0.909, "slab_gap_eV": 3.591, "highest_filled_state_shares": {"Si": 0.0, "O": 0.93, "Hf": 0.04, "Sr": 0.03, "Li": 0.0}, "lowest_empty_state_shares": {"Si": 0.0, "O": 0.41, "Hf": 0.59, "Sr": 0.0, "Li": 0.0}, "threshold_shift_V": -1.173, "largest_force_left_eV_per_angstrom": 0.113, "dopants": {"Li": {"effective_coordination_number": 2.66, "oxygen_bond_angstrom": 1.883, "share_of_its_oxygens_on_Si": 0.83, "share_of_its_oxygens_on_Hf": 0.17}, "Sr": {"effective_coordination_number": 5.65, "oxygen_bond_angstrom": 2.515, "share_of_its_oxygens_on_Si": 0.65, "share_of_its_oxygens_on_Hf": 0.57}}, "Si_O_Si_bridges": 41, "oxygens_on_one_Si": 14, "O_O_bonds": 0}, "structure_from_the_learned_potentials": {"cell_angstrom": [10.5, 10.5, 29.0], "elements": "Si Si Si O O Si O Si O O O O O Si O Si O Si O O O Si O O Si O O O O O Si Si Si O Si Si O Si O O O O Si O Si O O O O O Si Si O O O Si Si O O O Si O O Si O O O O O O O O Hf O O O Hf O O O O O O O O O O O Hf Hf O O O O Hf O Hf Hf Hf Hf Hf O O O O Hf O Hf O Hf Hf O O O O Hf O O Hf O Hf Hf Hf O O Hf Hf O Hf Hf O O O O Hf O O O O O O O O O Sr O Sr O Sr Sr Sr Li Sr O O O O O Li", "tags": "100000100111101010100010000011111100110000011010001111111110111101101000122212212212222111111221112121211212122211211122211221112212212111221221111111111111111", "positions_angstrom": [[3.067, 2.443, 11.352], [4.351, 6.326, 9.002], [2.448, 8.462, 8.153], [2.838, 4.144, 6.313], [7.627, 9.33, 5.456], [5.653, 1.527, 7.903], [5.136, 0.82, 9.241], [7.677, 0.293, 6.15], [6.146, 0.677, 6.583], [3.78, 5.349, 13.037], [2.154, 8.016, 18.84], [4.611, 2.763, 11.371], [3.288, 0.654, 15.222], [7.079, 5.138, 6.256], [5.254, 10.317, 13.355], [1.261, 4.443, 6.563], [2.149, 3.585, 10.608], [0.442, 7.311, 6.504], [4.266, 9.58, 10.953], [1.574, 8.473, 6.77], [0.241, 3.421, 5.762], [9.214, 2.897, 6.078], [8.444, 7.142, 12.698], [8.537, 1.519, 5.419], [8.112, 7.9, 6.086], [5.745, 7.101, 8.844], [7.882, 7.853, 7.707], [10.353, 6.924, 7.955], [10.068, 3.586, 10.41], [9.534, 9.604, 12.509], [0.352, 7.199, 9.57], [9.81, 8.016, 12.442], [7.258, 7.168, 11.613], [0.92, 5.831, 10.215], [7.291, 6.694, 8.696], [4.309, 4.074, 6.992], [8.302, 0.758, 14.268], [5.19, 9.228, 12.24], [3.362, 9.729, 8.501], [4.557, 2.524, 7.304], [8.149, 4.062, 5.694], [8.451, 0.153, 7.568], [8.473, 1.536, 8.436], [0.384, 7.54, 13.577], [3.807, 0.068, 9.806], [7.405, 5.312, 7.848], [1.465, 8.358, 9.414], [3.285, 7.091, 8.068], [7.002, 2.208, 8.506], [9.685, 7.836, 5.651], [3.043, 7.987, 17.431], [9.099, 2.445, 11.09], [7.867, 6.645, 10.185], [2.5, 2.136, 12.907], [9.88, 1.787, 12.385], [9.615, 0.473, 13.381], [4.424, 6.425, 12.106], [8.994, 1.276, 9.926], [6.577, 8.632, 11.592], [4.376, 4.826, 8.426], [3.024, 2.115, 14.466], [6.072, 6.136, 12.044], [2.744, 1.1, 10.428], [0.911, 4.26, 9.815], [0.984, 4.418, 8.183], [3.923, 6.397, 10.556], [4.288, 7.919, 12.784], [9.368, 2.627, 7.676], [10.071, 7.811, 10.846], [7.318, 6.586, 5.521], [1.026, 5.926, 5.926], [5.529, 4.662, 6.066], [0.655, 9.848, 19.33], [3.839, 6.393, 21.758], [6.326, 1.146, 23.517], [3.839, 9.892, 21.76], [2.256, 2.92, 19.538], [6.368, 6.393, 21.561], [1.121, 6.389, 21.582], [5.27, 4.751, 19.881], [6.325, 4.644, 23.515], [3.526, 1.139, 23.578], [6.076, 10.111, 18.225], [8.766, 8.14, 23.581], [1.08, 4.639, 23.538], [6.326, 8.149, 23.51], [9.095, 2.886, 21.766], [9.045, 2.722, 17.076], [4.276, 10.043, 19.215], [1.121, 6.205, 19.462], [7.777, 1.551, 19.424], [10.464, 4.503, 19.953], [7.389, 7.947, 19.545], [6.368, 9.9, 21.557], [2.377, 6.39, 23.161], [7.274, 3.481, 15.028], [9.46, 2.796, 19.04], [7.417, 10.055, 19.614], [10.213, 1.138, 22.061], [7.716, 4.286, 16.722], [7.618, 9.891, 23.145], [2.13, 7.651, 16.134], [1.122, 9.891, 21.58], [0.94, 2.551, 18.189], [0.036, 6.332, 17.802], [2.377, 2.888, 23.161], [1.306, 5.159, 15.021], [10.21, 4.637, 22.063], [4.82, 8.248, 19.955], [7.618, 6.39, 23.148], [2.377, 9.89, 23.162], [9.095, 9.888, 21.764], [9.085, 9.632, 18.586], [3.522, 2.415, 18.053], [6.37, 2.889, 21.558], [6.206, 2.991, 19.279], [1.909, 2.584, 15.602], [7.898, 4.077, 19.029], [7.618, 2.887, 23.147], [3.526, 8.14, 23.577], [4.957, 4.642, 22.042], [5.835, 6.61, 19.128], [8.867, 7.514, 18.135], [1.123, 2.884, 21.579], [3.841, 2.891, 21.762], [0.167, 6.626, 15.616], [2.317, 1.116, 17.054], [10.348, 7.963, 19.93], [4.956, 8.144, 22.039], [4.958, 1.142, 22.041], [4.363, 2.962, 14.678], [1.082, 8.141, 23.538], [8.764, 4.637, 23.579], [9.161, 5.351, 15.696], [10.211, 8.14, 22.063], [9.26, 8.127, 16.328], [10.299, 1.081, 20.003], [5.085, 1.235, 19.993], [1.082, 1.142, 23.538], [8.768, 1.136, 23.58], [0.878, 10.303, 17.4], [9.096, 6.39, 21.769], [3.524, 4.642, 23.576], [5.922, 3.455, 17.394], [10.159, 3.28, 14.792], [7.659, 2.977, 11.473], [5.999, 3.878, 13.043], [0.374, 0.349, 14.395], [9.288, 0.036, 16.328], [2.305, 9.252, 14.084], [6.055, 1.216, 15.171], [6.184, 2.304, 10.499], [3.513, 4.519, 16.513], [3.56, 9.577, 17.356], [7.221, 6.264, 17.658], [4.291, 6.921, 17.669], [2.444, 0.517, 19.377], [2.533, 4.836, 19.107], [2.03, 5.449, 13.406]]}, "structure_after_r2SCAN": {"cell_angstrom": [10.5, 10.5, 29.0], "elements": "Si Si Si O O Si O Si O O O O O Si O Si O Si O O O Si O O Si O O O O O Si Si Si O Si Si O Si O O O O Si O Si O O O O O Si Si O O O Si Si O O O Si O O Si O O O O O O O O Hf O O O Hf O O O O O O O O O O O Hf Hf O O O O Hf O Hf Hf Hf Hf Hf O O O O Hf O Hf O Hf Hf O O O O Hf O O Hf O Hf Hf Hf O O Hf Hf O Hf Hf O O O O Hf O O O O O O O O O Sr O Sr O Sr Sr Sr Li Sr O O O O O Li", "tags": "100000100111101010100010000011111100110000011010001111111110111101101000122212212212222111111221112121211212122211211122211221112212212111221221111111111111111", "positions_angstrom": [[3.062, 2.501, 11.219], [4.351, 6.326, 9.002], [2.448, 8.462, 8.153], [2.838, 4.144, 6.313], [7.627, 9.33, 5.456], [5.653, 1.527, 7.903], [5.16, 0.782, 9.228], [7.677, 0.293, 6.15], [6.146, 0.677, 6.583], [3.77, 5.424, 13.061], [2.279, 7.846, 18.464], [4.6, 2.83, 11.191], [3.334, 0.662, 15.04], [7.079, 5.138, 6.256], [5.391, 10.382, 13.245], [1.261, 4.443, 6.563], [2.103, 3.735, 10.698], [0.442, 7.311, 6.504], [4.073, 9.745, 11.025], [1.574, 8.473, 6.77], [0.241, 3.421, 5.762], [9.214, 2.897, 6.078], [8.373, 7.331, 12.638], [8.537, 1.519, 5.419], [8.112, 7.9, 6.086], [5.745, 7.101, 8.844], [7.882, 7.853, 7.707], [10.353, 6.924, 7.955], [10.032, 3.647, 10.338], [9.499, 9.734, 12.222], [0.328, 7.236, 9.533], [9.744, 8.152, 12.274], [7.197, 7.236, 11.553], [0.884, 5.886, 10.227], [7.291, 6.694, 8.696], [4.309, 4.074, 6.992], [8.304, 0.713, 14.1], [5.158, 9.306, 12.159], [3.362, 9.729, 8.501], [4.557, 2.524, 7.304], [8.149, 4.062, 5.694], [8.451, 0.153, 7.568], [8.473, 1.536, 8.436], [0.351, 7.698, 13.359], [3.76, 0.141, 9.758], [7.405, 5.312, 7.848], [1.474, 8.363, 9.42], [3.285, 7.091, 8.068], [7.002, 2.208, 8.506], [9.685, 7.836, 5.651], [3.195, 7.762, 17.087], [9.087, 2.488, 11.001], [7.824, 6.581, 10.19], [2.527, 2.088, 12.735], [9.876, 1.874, 12.288], [9.608, 0.505, 13.206], [4.427, 6.491, 12.119], [9.037, 1.267, 9.898], [6.445, 8.653, 11.362], [4.376, 4.826, 8.426], [3.101, 2.097, 14.274], [6.06, 6.2, 12.077], [2.697, 1.275, 10.168], [0.88, 4.325, 9.802], [0.984, 4.418, 8.183], [3.918, 6.405, 10.565], [4.282, 7.996, 12.748], [9.368, 2.627, 7.676], [9.924, 7.864, 10.684], [7.318, 6.586, 5.521], [1.026, 5.926, 5.926], [5.529, 4.662, 6.066], [0.818, 9.679, 18.957], [4.005, 6.208, 21.396], [6.492, 0.962, 23.155], [4.005, 9.708, 21.397], [2.523, 2.978, 19.269], [6.535, 6.209, 21.198], [1.288, 6.204, 21.219], [5.399, 4.524, 19.515], [6.492, 4.46, 23.152], [3.693, 0.955, 23.216], [6.256, 9.95, 17.811], [8.932, 7.956, 23.218], [1.247, 4.455, 23.175], [6.492, 7.965, 23.148], [9.262, 2.702, 21.403], [9.287, 2.616, 16.778], [4.437, 9.832, 18.782], [1.194, 6.092, 19.097], [7.963, 1.36, 19.084], [10.615, 4.369, 19.606], [7.487, 7.766, 19.171], [6.534, 9.715, 21.194], [2.544, 6.206, 22.798], [7.437, 3.407, 14.712], [9.628, 2.647, 18.751], [7.546, 9.879, 19.261], [10.38, 0.953, 21.698], [7.873, 4.113, 16.447], [7.785, 9.707, 22.783], [2.26, 7.333, 15.818], [1.289, 9.707, 21.217], [1.16, 2.463, 17.984], [0.127, 6.203, 17.414], [2.544, 2.704, 22.798], [1.232, 5.133, 14.33], [10.377, 4.453, 21.701], [4.948, 8.059, 19.578], [7.785, 6.206, 22.785], [2.544, 9.706, 22.799], [9.261, 9.704, 21.401], [9.218, 9.438, 18.255], [3.738, 2.296, 17.894], [6.537, 2.705, 21.195], [6.352, 2.741, 18.937], [2.013, 2.662, 15.383], [8.037, 3.896, 18.731], [7.785, 2.703, 22.784], [3.692, 7.956, 23.214], [5.123, 4.458, 21.679], [5.947, 6.397, 18.774], [8.953, 7.363, 17.759], [1.289, 2.7, 21.216], [4.008, 2.707, 21.399], [0.183, 6.543, 15.214], [2.384, 1.153, 16.863], [10.48, 7.797, 19.582], [5.122, 7.96, 21.677], [5.124, 0.958, 21.678], [4.439, 2.95, 14.412], [1.248, 7.957, 23.175], [8.931, 4.453, 23.216], [9.245, 5.25, 15.387], [10.378, 7.956, 21.7], [9.322, 8.022, 15.964], [10.46, 0.888, 19.639], [5.298, 0.976, 19.644], [1.248, 0.957, 23.175], [8.934, 0.952, 23.217], [1.02, 10.201, 17.022], [9.262, 6.205, 21.406], [3.691, 4.457, 23.213], [6.24, 2.954, 17.023], [10.25, 3.205, 14.469], [7.633, 2.998, 11.311], [6.065, 3.872, 12.878], [0.394, 0.362, 14.173], [9.338, -0.03, 16.097], [2.296, 9.231, 14.05], [6.115, 1.221, 15.133], [6.175, 2.251, 10.443], [3.368, 4.87, 15.616], [3.753, 9.298, 16.932], [7.321, 6.055, 17.315], [4.432, 6.69, 17.291], [2.616, 0.254, 18.957], [2.696, 4.844, 18.786], [1.988, 5.156, 12.652]]}, "run_times": ["melt and quench of 2 cells with the learned potential PET-MAD, 64 runs (159 atoms): 2,457 to 6,247 s each on 4 vCPUs (AMD EPYC, Intel Xeon).", "r²SCAN relaxation, 128 runs (159 atoms): 148 to 805 s each on 16 vCPUs (AMD EPYC, Intel Xeon).", "HSE06 single point, 4 runs (159 atoms): 485 to 818 s each on 16 vCPUs (AMD EPYC, Intel Xeon)."]}